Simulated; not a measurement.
{"property": "migration barrier of a dopant or an impurity", "host": "ZnS", "host_structure": "zinc-blende", "guest": "Al", "defect": "interstitial Al", "charge": 3, "unpaired_electrons": 0, "choice_of_charge": "A rough first look in r²SCAN tried the charges +3 and +1. This one was taken as the lowest of those over part of the gap. It needn't be the stable one at a given Fermi level.", "definition": "The highest point of the lowest path that was found on which the guest can travel without end in at least one direction, counted from the defect's lowest form (a form is a relaxed local minimum), at a fixed charge and spin. As for diffusion in equilibrium, the path needn't pass through that form, though a guest that starts there has to get out of it first. The guest may take a host atom's site while that atom stays beside it (within 3.3 Å for the lowest form, unless the path has a lower one, and about 4.7 Å on the way, or 0.3 Å more in the larger cell). It leaves out the energy to form the defect, and any trapping at others.", "method": "Plane-wave PAW DFT in our DFT code, on the host's r²SCAN lattice, with the supercell fixed and all atoms free. Forms were relaxed from many starts and joined by climbing-image elastic bands, in r²SCAN at 420 eV, in 64 sites with 2×2×2 k-points. The search then went on from its low forms and hops in 216 sites with one mean-value k-point. In all it took 64 relaxations and 39 bands in r²SCAN. r²SCAN's barrier is from single points on the deciding structures, at 520 eV with 2×2×2 k-points. HSE06's adds to each of those the change from r²SCAN to HSE06 in the 64-site cell, where both relaxed the forms and the bands. HSE06 had no search of its own. The barrier has no spin polarisation. Single points at 420 eV, with the searches' k-points, then tested the lowest form and the highest saddle against r²SCAN's triplet and, if that lay under 2.5 eV above, against a start with opposite spins. Warnings about magnetism can come from those. A charged cell has a uniform background, and no correction, which would nearly cancel in a barrier. There is no zero-point, thermal, spin–orbit or added dispersion term.", "known_errors": "Against measured barriers of interstitials, r²SCAN missed 13 in covalent semiconductors, mostly silicon, by 0.11 eV on average (at worst 0.75 too low); 5 of H, Li and He in TiO₂, SnO₂ and In₂O₃ by 0.42 eV on average (at worst 1.15 too low); and 10 loosely measured ones, most in nitrides, by 0.43 eV on average (at worst 1.15 too low). HSE06 did about as well. None was of a halogen or in HfO₂, ZrO₂ or Al₂O₃, and a measured barrier can include trapping or be along a harder direction. The search can miss a lower form or path. A second one, with other random starts and twice the effort, moved 3 of 97 barriers by over 0.1 eV. VASP, on the same structures, came within 0.02 eV of 18 r²SCAN barriers of closed-shell defects in hosts with a gap, on average, and 0.11 at worst.", "doubts": ["Some of these results are doubtful; see the notes after them."], "migration_barrier_eV": {"r2SCAN": 1.69, "HSE06": 1.72}, "r2SCAN_barrier_is_for_travel": "in all three dimensions", "directions": {"about": "These are r²SCAN's as relaxed, and those by extent count from form A. Directions and planes are in the conventional cell, and stand for their equivalents, which together may span more dimensions than one path does. All but the lowest had a lighter search, and so are upper bounds.", "r2SCAN_barriers_by_extent_of_travel_eV": {"in all three dimensions": 1.69}, "if_it_never_rests_on_a_host_site": {"r2SCAN_barrier_eV": 1.46, "from_a_form_whose_r2SCAN_energy_is_eV": 0.24, "which_is": "Al between the sites. Nearest to the guest are 4 S at 2.24 to 2.25 Å."}}, "path": {"about": "Structures and energies here are r²SCAN's as relaxed, before the final single points, and energies count from form A. A letter stands for all of a form's copies by symmetry, and a hop may be taken either way. Up to five of the lowest forms are listed, with those on the path. Other atoms than those named may lie well off their sites.", "forms": {"A": {"r2SCAN_energy_eV": 0.0, "is": "Al on a site of Zn, with a displaced Zn atom 2.9 Å from it. Nearest to the guest are 4 S at 2.24 to 2.32 Å."}, "B": {"r2SCAN_energy_eV": 0.24, "is": "Al between the sites. Nearest to the guest are 4 S at 2.24 to 2.25 Å."}, "C": {"r2SCAN_energy_eV": 1.54, "is": "Al between the sites. Nearest to the guest are 6 S at 2.55 to 2.56 Å and 4 Zn at 2.67 to 2.68 Å."}}, "hops": [{"hop": 1, "between": ["C", "B"], "largest_moves": "Al by 2.3 Å", "r2SCAN_energies_along_it_eV": [1.54, 1.69, 1.56, 1.17, 0.44, 0.24], "is_the_highest": true}], "a_sequence_of_hops_that_repeats": [1, 1], "at_the_highest_saddle": "Nearest to the guest are 3 S at 2.25 Å and 3 Zn at 2.64 to 2.65 Å.", "r2SCAN_top_of_the_lowest_path_found_that_passes_through_A_as_relaxed_eV": 1.78}, "r2SCAN_as_relaxed_by_sites_in_the_supercell_eV": {"64": 1.67, "216": 1.69, "64, for the larger cell's form and saddle": 1.67}, "structures": {"about": "The cells are the host's r²SCAN ones. The atoms are those within 4.5 Å of the guest, in Å from it, as r²SCAN relaxed them. The saddle needn't lie beside the lowest form.", "space_group": "F-43m (216)", "conventional_cell_ang": [[5.389, 0.0, 0.0], [0.0, 5.389, 0.0], [0.0, 0.0, 5.389]], "supercell_ang": [[0.0, -16.167, 0.0], [-16.167, 0.0, 0.0], [0.0, 0.0, -16.167]], "lowest_form": ["Al 0.00 0.00 0.00", "S 1.22 1.33 1.33", "S 1.22 -1.33 -1.33", "S -1.44 -1.29 1.29", "S -1.44 1.29 -1.29", "Zn -2.94 0.00 0.00", "Zn 2.61 -2.73 0.04", "Zn 2.61 -0.04 2.73", "Zn 2.61 2.73 -0.04", "Zn 2.62 0.04 -2.73", "Zn -0.13 -2.73 -2.73", "Zn -0.13 2.73 2.73", "Zn 0.00 -2.84 2.84", "Zn 0.00 2.84 -2.84", "Zn -2.87 0.07 2.91", "Zn -2.87 -0.07 -2.91", "Zn -2.87 2.91 0.07", "Zn -2.87 -2.91 -0.07", "S 3.92 -1.35 1.35", "S 3.92 1.35 -1.35", "S 1.22 -4.06 1.34", "S 1.22 -1.34 4.06", "S 1.21 4.06 -1.34", "S 1.21 1.34 -4.06"], "highest_saddle": ["Al 0.00 0.00 0.00", "S -2.17 -0.42 -0.42", "S 0.42 2.17 -0.42", "S 0.42 -0.42 2.17", "Zn -1.06 -2.18 1.06", "Zn 2.18 1.06 1.06", "Zn -1.06 1.06 -2.18", "Zn 1.81 -1.81 -1.81", "S 0.42 -0.42 -3.10", "S 3.10 -0.42 -0.42", "S 0.42 -3.10 -0.42", "Zn -0.99 0.99 3.67", "Zn -0.99 3.67 0.99", "Zn -3.67 0.99 0.99", "S -2.29 2.29 2.29"]}, "notes_on_the_results": {"doubts": ["In r²SCAN a form with the displaced host atom further from the guest, or the host further rearranged, lies up to 0.3 eV below the lowest compact form. It isn't the zero here, so the barrier may be too low by that much, or the defect may break up before it travels."]}, "warnings_in_any_run_including_those_set_aside": {"cutoff_below_recommended": "The cutoff of 420 eV is below the recommended 500 eV.", "neb_end_point": "The last end point is at least 1.224 eV higher than another geometry on the same side of the energy maximum, so the barrier from this end point is underestimated.", "lost_moment": "An atom or the cell lost its initial magnetic moment."}, "run_times": ["a first look at one charge, with several r²SCAN relaxations side by side, in our DFT code (65 atoms): 392 s on 16 vCPUs (AMD EPYC).", "a stretch of the search, which is many r²SCAN relaxations and elastic bands, in our DFT code, 3 runs (65 to 217 atoms): 2,493 to 6,100 s each on 16 vCPUs (AMD EPYC).", "r²SCAN single point, in our DFT code, 2 runs (65 atoms): 41 to 45 s each on 16 vCPUs (AMD EPYC).", "r²SCAN single point, at the higher cutoff and on the finer mesh, in our DFT code, 3 runs (217 atoms): 311 to 312 s each on 16 vCPUs (AMD EPYC).", "relaxations in r²SCAN and then in HSE06, in our DFT code (65 atoms): 157 s on 16 vCPUs (AMD EPYC).", "elastic bands in r²SCAN and then in HSE06, with their ends' relaxations, in our DFT code, 2 runs (65 atoms): 751 to 1,196 s each on 16 vCPUs (AMD EPYC).", "HSE06 single point, in our DFT code (65 atoms): 172 s on 16 vCPUs (AMD EPYC).", "r²SCAN single points that test a closed shell against spin-polarised states, in our DFT code (217 atoms): 555 s on 16 vCPUs (AMD EPYC).", "r²SCAN and HSE06 single points that test a closed shell against spin-polarised states, in our DFT code, 2 runs (65 atoms): 463 to 590 s each on 16 vCPUs (AMD EPYC)."]}